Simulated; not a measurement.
{"formula": "MgIrSb", "space_group": "F-43m", "property": "plasma frequency and Fermi velocity", "method": {"name": "r²SCAN", "program": "The DFT code and BoltzTraP2 26.3.1", "known_error": "In our tests on 28 metals, its plasma frequencies missed the measured ones by 13% in the median and were mostly too high, most of all in the magnets Fe and FeSn, at 1.7 and 2.6 times the measured."}, "notes": ["BoltzTraP2 interpolated the bands from 120 irreducible k-points. The sums over the Fermi surface are at 300 K, without spin–orbit coupling. The plasma frequency is Drude's, unscreened. All electrons are taken to have one mean free path λ, which isn't calculated. Correlations that make electrons heavier are left out."], "caution": "The crystal's structure or ground state is in some doubt; see the notes after the results.", "values": {"plasma_frequency_eV": 6.56, "rms_fermi_velocity_1e5_m_per_s": 7.64, "resistivity_times_mean_free_path_1e-16_ohm_m2": 9.08}, "structure": {"cell": {"a": 6.217}, "sites": [["Mg", "4a", 0, 0, 0], ["Ir", "4c", 0.25, 0.25, 0.25], ["Sb", "4b", 0.5, 0.5, 0.5]], "relaxed_in": "r²SCAN", "starting_structure": "a calculated one, made by putting other elements into a structure from the Materials Project or the Crystallography Open Database and relaxing it with the learned potential PET-OMat"}, "ground_state": {"method": "r²SCAN", "program": "dft", "energy_above_hull_meV_per_atom": 12, "magnetic_order": "none"}, "notes_on_the_results": {"notes": ["On their own k-mesh, these sums have 0.57 states per eV and atom at the Fermi level.", "The remaining notes are on the crystal's structure and ground state.", "The crystal lies 12 meV per atom above another structure of this formula, one from our own calculations in space group Fm-3m."]}, "run_times": {"this_property": ["r²SCAN single point with band energies, 3 runs (3 atoms, 9×9×9 k-mesh): from 7 s (bands at 56 k-points) to 13 s (bands at 320 k-points) on 4 vCPUs (AMD EPYC), summing to 28 s.", "BoltzTraP2, band interpolation and Boltzmann transport, 2 runs (3 atoms, 3 bands): 6 s (56 irreducible k-points) and 7 s (120 irreducible k-points) on 4 vCPUs (AMD EPYC).", "Together these used 2.7 vCPU-minutes."]}}